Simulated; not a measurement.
{"formula": "Na2AsH", "space_group": "I4mm", "property": "refractive index and optical absorption", "method": {"name": "r²SCAN by independent particles, moved to HSE06's gap, without excitons, local fields, phonons or spin–orbit coupling", "program": "dft", "known_error": "In our tests on 54 crystals with direct gaps over 1.2 eV, it missed the refractive index measured below the gap by 3% on average, while Abbe numbers were about a quarter too high, and absorption near the edge was often only half the measured."}, "notes": ["The onsets share the error of HSE06's gap. In our tests on 150 semiconductors to which it gave 1 to 4 eV, HSE06 missed the measured gap by 0.3 eV on average, and was up to about 1 eV too narrow in ionic ones.", "The remaining notes are on the crystal's structure and ground state.", "The gap in r²SCAN is typically 20 to 30% too narrow, by our tests."], "caution": "Some of these results are doubtful; see the notes after them.", "structure": {"cell": {"a": 5.13, "c": 6.574}, "sites": [["Na", "4b", 0, 0.5, 0], ["As", "2a", 0, 0, 0.2426], ["H", "2a", 0, 0, 0.4764]], "relaxed_in": "r²SCAN", "starting_structure": "a calculated one from the Alexandria database"}, "values": {"refractive_index_at_long_wavelengths": 2.16, "electronic_permittivity": 4.68, "refractive_index_at_589_nm": 2.42, "refractive_index_at_589_nm_by_polarisation": {"across c": 2.56, "along c": 2.14}, "birefringence_at_long_wavelengths": 0.224, "birefringence_at_589_nm": 0.423, "abbe_number": null, "onset_of_direct_absorption_at_1_per_μm_eV": 1.74, "onset_above_band_gap_eV": 0.02, "onset_of_direct_absorption_at_10_per_μm_eV": 2.8, "direct_absorption_at_589_nm_per_μm": 4.3, "efficiency_of_an_ideal_solar_cell_0.5_μm_thick_by_direct_absorption_percent": 27.3}, "ground_state": {"method": "r²SCAN", "program": "dft", "energy_above_hull_meV_per_atom": 0, "magnetic_order": "none"}, "notes_on_the_results": {"notes": ["Every transition is moved up by 0.23 eV, which makes the least direct gap 1.72 eV, as in HSE06. That is also its band gap.", "The transition across r²SCAN's least direct gap, at Γ, is allowed: its Kane energy 2|p|²/m is 5.03 eV, as a mean over polarisations (7.5 across c and 0.00 along c). That is summed over the 2 transitions within about 0.03 eV of the lowest.", "Some polarisation reaches 1 per μm at 1.73 eV, and at 2.83 eV all of them do, a spread of 1.10 eV. By axis, it is first reached at 1.73 eV across c and 2.83 eV along c.", "Up to 9 eV, the mean ε₂, smoothed by 0.1 eV, has peaks of 4.5 at 3.7 eV, 5.3 at 4.9 eV and 6.3 at 5.9 eV.", "Light of 589 nm lies above the direct gap, so the index there is the real part of a complex one, which we haven't tested and which can change fast with the wavelength. The mean index rises by 0.0495 from 656 to 486 nm, for an Abbe number of 28.8, which doesn't count, since the crystal absorbs at or near those wavelengths.", "Sunlight (AM1.5G) offers 22.0 mA/cm² above the band gap of 1.72 eV, of which a film 500 nm thick on a mirror, with no reflection at its front, absorbs 21.0. With only the radiative loss of a perfect absorber with that gap, a film's efficiency would be 27.3%.", "Spin–orbit coupling, which is left out, narrows the band gap by 0.08 eV, and may move the onsets by as much."]}, "run_times": {"this_property": ["HSE06 single point with band energies (4 atoms, 6×6×6 k-mesh, bands at 1 k-point): 12 s on 16 vCPUs (Intel Xeon).", "r²SCAN single point with independent-particle optics (4 atoms, 192 k-points, 48-point k-mesh for the optics, 35 bands, k·p interpolation between the k-points): 14 s on 4 vCPUs (AMD EPYC).", "r²SCAN single point with independent-particle optics (4 atoms, 192 k-points, 1 k-point for the optics, 7 empty bands): 4 s on 4 vCPUs (AMD EPYC).", "Together these used 4.4 vCPU-minutes."]}}